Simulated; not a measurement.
{"formula": "Ti4Ru3Ir", "space_group": "Pmmm", "property": "orbital make-up of the electronic states", "method": {"name": "r²SCAN, with Löwdin's projections of the states", "program": "our DFT code", "known_error": "In our tests on 61 crystals, our DFT code and VASP agreed within 0.05 eV on a centre and 1 point on a share nine times in ten, but another choice of orbitals often changes a share by 10 to 60% of itself, and typically moves a centre by 0.1 eV, or by 0.3 for an early metal's d and 0.7 for a metal's p."}, "notes": ["Our DFT code projects the states on free atoms' orbitals, made orthogonal by Löwdin's method, and our own script averages over energy, so counts and shares are approximate.", "A shell's centre is the mean energy of the middle 80% of its filled states, over all its element's atoms, and its marks are the means around their 10% and 90% points. Its count includes its share of the bonds, so a formally empty shell has one too.", "Energies are from the Fermi level, and states are counted down to −12 eV, or −17 for Ti 3d. A shell may have gaps between its marks, so its centre is a mean and needn't be a level. Weight in a distant band can pull a mark far out, and the centre too.", "Densities of states are of both spins, and are converged to about 5%, except beside narrow peaks and in dips. Those at the Fermi level are averaged over about 0.1 eV, so beside a steep edge they take in its tail.", "The rest of the states lies in shells that aren't named, such as most elements' outer s, or in no orbital, as between the atoms. Most metals' empty p shells aren't projected on, so their neighbours' counts and shares take in part of that weight.", "These states are calculated without spin–orbit coupling, which would split Ir 5d."], "structure": {"cell": {"a": 3.092, "b": 4.331, "c": 8.654}, "sites": [["Ti", "1a", 0, 0, 0], ["Ti", "1c", 0, 0, 0.5], ["Ti", "2r", 0, 0.5, 0.246], ["Ru", "1f", 0.5, 0.5, 0], ["Ru", "2s", 0.5, 0, 0.2513], ["Ir", "1h", 0.5, 0.5, 0.5]], "relaxed_in": "r²SCAN", "starting_structure": "a calculated one from the Alexandria database"}, "values": {"filled_shells": {"Ti 3d": {"electrons_per_atom": 2.8, "centre_eV": -3.13, "lower_mark_eV": -5.2, "upper_mark_eV": -1.0}, "Ru 4d": {"electrons_per_atom": 7.4, "centre_eV": -3.36, "lower_mark_eV": -5.0, "upper_mark_eV": -1.9}, "Ir 5d": {"electrons_per_atom": 8.0, "centre_eV": -4.18, "lower_mark_eV": -5.5, "upper_mark_eV": -2.3}}, "states_at_the_fermi_level_per_eV_per_atom": 0.36, "mean_states_per_eV_per_atom_in_ranges_from_the_fermi_level": {"−1.5 to 0 eV": 0.29, "−0.3 to 0 eV": 0.29, "0 to 0.3 eV": 0.5, "0 to 1.5 eV": 1.73}, "shares_at_the_fermi_level_percent": {"Ti 3d": 57, "Ir 5d": 17, "Ru 4d": 15, "the rest": 10}, "states_at_the_fermi_level_per_eV_per_atom_of_its_element": {"Ti 3d": 0.41, "Ru 4d": 0.14, "Ir 5d": 0.49}}, "ground_state": {"method": "r²SCAN", "program": "our DFT code", "energy_above_hull_meV_per_atom": 10, "magnetic_order": "none"}, "notes_on_the_results": {"notes": ["Within 1.5 eV of the Fermi level the density of states, per eV and atom and averaged over about 0.1 eV, is highest (2.29) at +0.85 eV. Within 1.5 eV of the Fermi level it is lowest (0.22) at −0.60 eV."]}, "run_times": {"this_property": ["Our DFT code, r²SCAN single point with density of states (8 atoms, 352 k-points, 2,520-point k-mesh for the density of states): 24 s on 16 vCPUs (AMD EPYC)."]}}